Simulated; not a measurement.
{"material": "amorphous Sc₂Ti₂O₇ on monolayer MoS₂", "family": "amorphous insulators on monolayer channels", "design": {"channel": "MoS2", "host": "Ti", "guest": "Sc", "share": 0.5, "nitrogen": 0}, "what": "one cell of amorphous Sc₂Ti₂O₇", "formula": "Sc20Ti20O70", "method": "Quenched from the melt with the learned potential PET-MAD, which also gave the vibrations, and relaxed with its cell in r²SCAN (our DFT code). The gap with vibrations is from one snapshot, so its difference from the gap at rest is noisy. A gap is at Γ. It passes over one filled level for every 20 anions, and up to as many empty ones that are spread over fewer than ten atoms. The optical permittivity is from r²SCAN in VASP.", "check_against_measurements": {"summary": "This method failed its check, against 20 barriers for holes by photoemission on MoS₂ and WS₂ of one or more layers. A change of insulator was 1.31 eV off (root mean square), where 0.5 was allowed and predicting no change gives 1.28. The values were 1.0 eV off, and the worst, one each of TiO₂ and ZnO, 2.5 eV. Three changes of channel on silica were 0.95 eV off, against 0.57. Six conduction edges by internal photoemission were from 0.4 eV too low to 1.4 eV too high. These figures are from before hydrogen was tethered to the anions in the melt. The channel's gap, which the barrier for electrons subtracts, is unchecked, as are the density, the permittivity and the bonds.", "properties": {}}, "caveats": ["By our own rule, a cell is partly crystallised if its cations' strongest Bragg peak is over half a perfect crystal's. Glassy ones have 0.15 to 0.4 of it, and some lie between.", "The hybrid's gaps of these glasses can miss those of real films by about 2 eV either way. Silica's is 9.9 eV against a measured 8.9 (Afanas'ev and Stesmans, 2000)."], "quench_ps": 14.4, "partly_crystallised": false, "density_g_cm3": 3.399, "optical_permittivity_zz": 4.345, "gap_ev": {"r2scan": 3.468, "hse06": 4.679, "dielectric_dependent_pbe0": 5.257, "dielectric_dependent_pbe0_with_vibrations": 5.016}, "cations": {"Sc": {"anions_around": 6.1, "median_bond_angstrom": 2.121}, "Ti": {"anions_around": 5.05, "median_bond_angstrom": 1.892}}, "largest_force_left_ev_angstrom": 0.047, "structure_from_learned_potential": {"lattice_angstrom": [[11.331, 0.0, 0.0], [0.0, 11.331, 0.0], [0.0, 0.0, 11.331]], "sites_fractional": [["Ti", 0.0478, 0.0251, 0.6482], ["O", 0.9739, 0.4196, 0.9853], ["O", 0.2007, 0.6952, 0.777], ["Ti", 0.7272, 0.765, 0.5448], ["Sc", 0.8759, 0.1954, 0.8088], ["Ti", 0.4081, 0.4096, 0.7456], ["O", 0.6363, 0.8756, 0.9779], ["Sc", 0.9436, 0.6011, 0.9776], ["Sc", 0.712, 0.0167, 0.6839], ["O", 0.6536, 0.6275, 0.5077], ["Sc", 0.9166, 0.1057, 0.1294], ["O", 0.652, 0.843, 0.6645], ["O", 0.2991, 0.2695, 0.3818], ["Sc", 0.1401, 0.7696, 0.072], ["Sc", 0.1722, 0.2174, 0.7949], ["Sc", 0.1686, 0.5226, 0.8187], ["O", 0.0005, 0.7756, 0.9597], ["O", 0.314, 0.9194, 0.6816], ["Sc", 0.2344, 0.0704, 0.031], ["O", 0.5177, 0.3184, 0.8358], ["O", 0.5145, 0.6284, 0.0035], ["O", 0.4109, 0.8286, 0.8528], ["O", 0.8084, 0.0026, 0.8328], ["Ti", 0.986, 0.3938, 0.6147], ["O", 0.2346, 0.5259, 0.3685], ["O", 0.8485, 0.9482, 0.0581], ["Sc", 0.5772, 0.6804, 0.3369], ["O", 0.1512, 0.358, 0.2204], ["O", 0.7845, 0.5311, 0.0144], ["O", 0.8399, 0.22, 0.4027], ["O", 0.1795, 0.1175, 0.6414], ["O", 0.7871, 0.3532, 0.865], ["O", 0.5331, 0.0274, 0.7366], ["O", 0.1408, 0.7338, 0.5255], ["Ti", 0.9575, 0.7368, 0.2523], ["Ti", 0.3667, 0.5655, 0.0115], ["O", 0.6698, 0.3403, 0.1123], ["O", 0.8932, 0.088, 0.6177], ["O", 0.195, 0.9071, 0.948], ["O", 0.577, 0.1166, 0.9591], ["Sc", 0.3467, 0.0655, 0.584], ["O", 0.6811, 0.0493, 0.1545], ["O", 0.9985, 0.5885, 0.8101], ["O", 0.7015, 0.0571, 0.4996], ["Ti", 0.1048, 0.3695, 0.0606], ["Ti", 0.8111, 0.3545, 0.0269], ["O", 0.4083, 0.9842, 0.0654], ["O", 0.0405, 0.3387, 0.4808], ["Ti", 0.476, 0.1566, 0.8242], ["O", 0.1004, 0.8333, 0.2328], ["Sc", 0.6701, 0.6355, 0.0908], ["O", 0.0433, 0.9757, 0.4901], ["O", 0.0711, 0.8858, 0.7369], ["Sc", 0.7333, 0.88, 0.2064], ["O", 0.0057, 0.1072, 0.2976], ["O", 0.3093, 0.7095, 0.0574], ["Ti", 0.5227, 0.0857, 0.121], ["O", 0.8083, 0.7195, 0.1803], ["O", 0.8251, 0.3723, 0.6109], ["O", 0.4489, 0.7101, 0.656], ["O", 0.0172, 0.3084, 0.7451], ["O", 0.4717, 0.135, 0.4575], ["O", 0.9783, 0.6357, 0.3726], ["Sc", 0.6721, 0.3729, 0.7383], ["O", 0.3851, 0.4572, 0.5822], ["O", 0.577, 0.7769, 0.1823], ["O", 0.3278, 0.1287, 0.8726], ["O", 0.2737, 0.0273, 0.4236], ["O", 0.2418, 0.3747, 0.7544], ["Sc", 0.8882, 0.038, 0.4282], ["Ti", 0.4911, 0.5887, 0.5673], ["Ti", 0.3552, 0.1211, 0.3179], ["Ti", 0.5383, 0.3956, 0.1945], ["O", 0.3873, 0.4521, 0.1384], ["O", 0.1639, 0.2447, 0.9843], ["Sc", 0.9979, 0.2817, 0.32], ["Ti", 0.2455, 0.8427, 0.8067], ["O", 0.1888, 0.5001, 0.9984], ["Sc", 0.9874, 0.9452, 0.9193], ["O", 0.4557, 0.2164, 0.1836], ["Sc", 0.1303, 0.9807, 0.3283], ["O", 0.0284, 0.642, 0.1375], ["O", 0.4092, 0.2281, 0.6669], ["O", 0.6632, 0.8418, 0.3996], ["Sc", 0.4468, 0.3075, 0.4993], ["Ti", 0.7518, 0.2367, 0.5363], ["O", 0.0567, 0.0423, 0.0553], ["Sc", 0.4701, 0.8163, 0.0281], ["O", 0.0306, 0.0951, 0.8146], ["O", 0.9292, 0.2927, 0.1559], ["O", 0.7124, 0.1948, 0.7075], ["O", 0.0641, 0.5398, 0.6027], ["O", 0.4721, 0.9225, 0.5337], ["O", 0.3615, 0.5279, 0.8528], ["O", 0.5568, 0.4978, 0.7045], ["Ti", 0.7191, 0.0096, 0.9738], ["O", 0.2416, 0.0783, 0.211], ["O", 0.6219, 0.319, 0.5261], ["O", 0.8317, 0.177, 0.9856], ["Ti", 0.1146, 0.603, 0.4571], ["Ti", 0.2955, 0.408, 0.29], ["Sc", 0.031, 0.7133, 0.6804], ["O", 0.4417, 0.6397, 0.4238], ["O", 0.4721, 0.3943, 0.3395], ["O", 0.8739, 0.7609, 0.5939], ["Ti", 0.4766, 0.859, 0.7027], ["O", 0.4885, 0.0069, 0.2818], ["O", 0.6118, 0.54, 0.2259], ["O", 0.8795, 0.9002, 0.3091], ["Ti", 0.5615, 0.9907, 0.4282]]}, "structure_after_r2scan": {"lattice_angstrom": [[11.117, 0.034, 0.018], [0.034, 11.457, 0.195], [0.018, 0.195, 11.42]], "sites_fractional": [["Ti", 0.0485, 0.0219, 0.6607], ["O", 0.9598, 0.4137, 0.0278], ["O", 0.2128, 0.7026, 0.7595], ["Ti", 0.7263, 0.7733, 0.5502], ["Sc", 0.8769, 0.189, 0.8166], ["Ti", 0.4088, 0.3994, 0.7301], ["O", 0.6409, 0.8407, 0.9799], ["Sc", 0.9647, 0.602, 0.9697], ["Sc", 0.7094, 0.0284, 0.6878], ["O", 0.6643, 0.6334, 0.5138], ["Sc", 0.9129, 0.0866, 0.1599], ["O", 0.6593, 0.8554, 0.6724], ["O", 0.295, 0.2658, 0.3655], ["Sc", 0.1417, 0.7868, 0.0874], ["Sc", 0.1731, 0.2148, 0.7956], ["Sc", 0.1734, 0.5324, 0.7902], ["O", 0.0116, 0.7775, 0.9745], ["O", 0.3156, 0.9209, 0.6851], ["Sc", 0.2317, 0.0711, 0.043], ["O", 0.5177, 0.3172, 0.8362], ["O", 0.5161, 0.5941, 0.0356], ["O", 0.4194, 0.8223, 0.8523], ["O", 0.8009, 0.0092, 0.8418], ["Ti", 0.9817, 0.3933, 0.6064], ["O", 0.2435, 0.5153, 0.3479], ["O", 0.844, 0.9352, 0.0658], ["Sc", 0.6001, 0.6791, 0.3364], ["O", 0.1398, 0.353, 0.2042], ["O", 0.7932, 0.5927, 0.9809], ["O", 0.8662, 0.2432, 0.4425], ["O", 0.1805, 0.1176, 0.6464], ["O", 0.8034, 0.3447, 0.8803], ["O", 0.5246, 0.0349, 0.7248], ["O", 0.1435, 0.7019, 0.5076], ["Ti", 0.9687, 0.6944, 0.258], ["Ti", 0.3553, 0.5607, 0.9941], ["O", 0.6537, 0.3518, 0.094], ["O", 0.8919, 0.0847, 0.6398], ["O", 0.1975, 0.9131, 0.9498], ["O", 0.5709, 0.0987, 0.9493], ["Sc", 0.3519, 0.0723, 0.5881], ["O", 0.6658, 0.037, 0.1367], ["O", 0.0045, 0.6065, 0.8021], ["O", 0.7001, 0.0796, 0.5079], ["Ti", 0.1151, 0.3752, 0.0465], ["Ti", 0.8135, 0.3175, 0.0459], ["O", 0.4023, 0.9642, 0.0646], ["O", 0.0589, 0.3769, 0.4675], ["Ti", 0.4777, 0.1579, 0.8215], ["O", 0.073, 0.8214, 0.2555], ["Sc", 0.6883, 0.6681, 0.0795], ["O", 0.0341, 0.9686, 0.5075], ["O", 0.0688, 0.8813, 0.7441], ["Sc", 0.7284, 0.8897, 0.2251], ["O", 0.0265, 0.1172, 0.3202], ["O", 0.3033, 0.7066, 0.044], ["Ti", 0.5032, 0.0758, 0.1103], ["O", 0.8087, 0.7274, 0.219], ["O", 0.8142, 0.3934, 0.6194], ["O", 0.4586, 0.7172, 0.6429], ["O", 0.0124, 0.2979, 0.7306], ["O", 0.4681, 0.1433, 0.4524], ["O", 0.9842, 0.587, 0.3762], ["Sc", 0.6811, 0.3834, 0.7647], ["O", 0.3839, 0.4599, 0.5717], ["O", 0.5695, 0.7824, 0.19], ["O", 0.3285, 0.1287, 0.8711], ["O", 0.2705, 0.0291, 0.4353], ["O", 0.2433, 0.3721, 0.7572], ["Sc", 0.8901, 0.0653, 0.4479], ["Ti", 0.4985, 0.5899, 0.5642], ["Ti", 0.3471, 0.113, 0.313], ["Ti", 0.5435, 0.4482, 0.1585], ["O", 0.3619, 0.441, 0.1094], ["O", 0.1544, 0.2401, 0.9803], ["Sc", 0.0035, 0.2885, 0.3229], ["Ti", 0.2478, 0.8433, 0.8113], ["O", 0.172, 0.5101, 0.9704], ["Sc", 0.9884, 0.9455, 0.9319], ["O", 0.3932, 0.1836, 0.1505], ["Sc", 0.1276, 0.967, 0.351], ["O", 0.0456, 0.6306, 0.1405], ["O", 0.4122, 0.2401, 0.6573], ["O", 0.6706, 0.8505, 0.4066], ["Sc", 0.4424, 0.319, 0.4745], ["Ti", 0.7405, 0.2617, 0.5438], ["O", 0.0568, 0.0249, 0.0747], ["Sc", 0.4639, 0.8045, 0.0364], ["O", 0.0342, 0.0906, 0.8259], ["O", 0.8862, 0.2658, 0.19], ["O", 0.7063, 0.2115, 0.709], ["O", 0.0761, 0.526, 0.6215], ["O", 0.477, 0.9315, 0.5322], ["O", 0.3674, 0.5284, 0.841], ["O", 0.56, 0.4915, 0.6947], ["Ti", 0.7115, 0.9837, 0.9802], ["O", 0.2376, 0.0334, 0.2218], ["O", 0.6185, 0.3378, 0.4889], ["O", 0.8426, 0.1652, 0.0005], ["Ti", 0.1249, 0.5604, 0.4574], ["Ti", 0.2965, 0.3987, 0.2652], ["Sc", 0.0405, 0.7189, 0.6609], ["O", 0.4591, 0.6257, 0.414], ["O", 0.4694, 0.3937, 0.2973], ["O", 0.8798, 0.7652, 0.5788], ["Ti", 0.4801, 0.8589, 0.7022], ["O", 0.4922, 0.0175, 0.2821], ["O", 0.6423, 0.5511, 0.2232], ["O", 0.8389, 0.9933, 0.3019], ["Ti", 0.5662, 0.0071, 0.4313]]}, "run_times": ["r²SCAN and HSE06 on the channel in our DFT code, 2 runs (3 to 12 atoms): 8 to 30 s each on 16 vCPUs (AMD EPYC, Intel Xeon).", "melt, quench and vibrations of the glass with PET-MAD, 6 runs (110 atoms): 2,311 to 3,301 s each on 4 vCPUs (AMD EPYC).", "r²SCAN relaxation of the glass in our DFT code, 6 runs (110 atoms): 186 to 826 s each on 16 vCPUs (AMD EPYC, Intel Xeon).", "levels of the glass in our DFT code, once with HSE06 and twice with dielectric-dependent PBE0, 6 runs (110 atoms): 238 to 871 s each on 16 vCPUs (AMD EPYC, Intel Xeon).", "melt and quench of the film with PET-MAD, 16 runs (133 atoms): 945 to 2,440 s each on 4 vCPUs (AMD EPYC, Intel Xeon).", "relaxation of the sheet on the film with PET-MAD and D3, 16 runs (169 atoms): 344 to 1,598 s each on 4 vCPUs (AMD EPYC, Intel Xeon).", "r²SCAN+rVV10 relaxation of the stack in our DFT code, 16 runs (169 atoms): 71 to 302 s each on 16 vCPUs (AMD EPYC, Intel Xeon)."]}